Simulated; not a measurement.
{"material": "amorphous Sm₀.₈Zr₀.₂O₁.₁₆N₀.₂₉ on 4H-SiC", "family": "amorphous insulators on GaN and silicon carbide", "design": {"channel": "4H-SiC", "host": "Sm", "guest": "Zr", "share": 0.2, "nitrogen": 0.2}, "what": "one cell of amorphous Sm₀.₈Zr₀.₂O₁.₁₆N₀.₂₉", "formula": "Sm32Zr8N12O46", "method": "Quenched from the melt with the learned potential PET-MAD, which also gave the vibrations, and relaxed with its cell in r²SCAN (our DFT code). The gap with vibrations is from one snapshot, so its difference from the gap at rest is noisy. A gap is at Γ. It passes over one filled level for every 20 anions, and up to as many empty ones that are spread over fewer than ten atoms. The optical permittivity is from r²SCAN in VASP.", "check_against_measurements": {"summary": "Barriers for holes were compared with 18 photoemission values from three groups, mostly of simple oxides on GaN. A change of insulator within one group's values was 0.63 eV off, against 1.03 eV for predicting no change, but among the metal oxides alone it was hardly better than predicting no change. Barriers for electrons failed the same check (1.6 eV off, no better than no change), and oxynitrides, the interface's own dipole and the other properties are unchecked.", "properties": {"barrier for holes": {"bar": "missed, with an error in a change of 0.63 eV, where 0.5 was allowed and predicting no change gives 1.03", "least_change_taken_as_resolved": "0.65 eV"}}, "failed": {"barrier for electrons": "an error in a change of 1.63 eV, against a bar of 0.50 and 1.60 for predicting no change"}}, "known_limit": "Against 12 measured cases on GaN and SiC, ten of this method's conduction edges were within about 0.8 eV, as often high as low. MgO's was about 3 eV too low, and that of an oxide of Al and Ti 1.5 eV too high. So a change in the barrier for electrons between insulators was no better than predicting none. Where our DFT code holds a lanthanide's 4f shell in the core, it uses pslibrary's PAW files with an added f projector. That projector was set by agreement with VASP, so a repeat in VASP isn't wholly independent.", "caveats": ["The learned potential treated Sm as Y. DFT has Sm with its 4f shell in the core, so the edges leave out any 4f levels.", "By our own rule, a cell is partly crystallised if its cations' strongest Bragg peak is over half a perfect crystal's. Glassy ones have 0.15 to 0.4 of it, and some lie between.", "The hybrid's gaps of these glasses can miss those of real films by about 2 eV either way. Silica's is 9.9 eV against a measured 8.9 (Afanas'ev and Stesmans, 2000), and MgO's barriers on GaN are 2.3 eV for holes and 0.1 for electrons, against a measured 1.2 and 2.8 (Supardan and colleagues, 2019)."], "quench_ps": 14.1, "partly_crystallised": false, "density_g_cm3": 6.531, "optical_permittivity_zz": 4.555, "gap_ev": {"r2scan": 2.734, "hse06": 3.49, "dielectric_dependent_pbe0": 3.984, "dielectric_dependent_pbe0_with_vibrations": 3.899}, "cations": {"Sm": {"anions_around": 5.844, "median_bond_angstrom": 2.355}, "Zr": {"anions_around": 5.375, "median_bond_angstrom": 2.127}}, "largest_force_left_ev_angstrom": 0.041, "structure_from_learned_potential": {"lattice_angstrom": [[11.546, 0.0, 0.0], [0.0, 11.546, 0.0], [0.0, 0.0, 11.546]], "sites_fractional": [["O", 0.535, 0.1728, 0.2867], ["O", 0.6712, 0.7146, 0.1179], ["O", 0.7301, 0.9687, 0.2655], ["N", 0.2384, 0.1044, 0.3485], ["Sm", 0.734, 0.6217, 0.7517], ["Zr", 0.1065, 0.4691, 0.0804], ["O", 0.2627, 0.2214, 0.8454], ["Sm", 0.2582, 0.979, 0.2105], ["Sm", 0.1443, 0.2696, 0.3146], ["O", 0.4393, 0.6869, 0.046], ["O", 0.5334, 0.2164, 0.788], ["Sm", 0.9493, 0.7824, 0.5215], ["O", 0.2172, 0.3314, 0.1275], ["O", 0.7244, 0.1017, 0.6559], ["O", 0.4448, 0.4467, 0.0486], ["Sm", 0.1641, 0.123, 0.7163], ["Zr", 0.7241, 0.6027, 0.4582], ["O", 0.9057, 0.5575, 0.8484], ["Sm", 0.4453, 0.4558, 0.4292], ["Zr", 0.8889, 0.8854, 0.9423], ["N", 0.8691, 0.9565, 0.504], ["O", 0.7448, 0.2172, 0.4634], ["Sm", 0.4075, 0.3041, 0.1748], ["N", 0.5012, 0.2994, 0.5343], ["Sm", 0.1681, 0.9026, 0.9496], ["Sm", 0.1322, 0.1926, 0.0092], ["Sm", 0.5855, 0.7926, 0.9504], ["O", 0.8464, 0.9761, 0.7947], ["Sm", 0.8527, 0.3296, 0.0639], ["O", 0.0543, 0.969, 0.2501], ["O", 0.0247, 0.343, 0.9552], ["Zr", 0.7675, 0.7985, 0.2424], ["Zr", 0.4427, 0.6204, 0.6649], ["Sm", 0.1523, 0.5302, 0.5643], ["Sm", 0.3808, 0.3166, 0.6873], ["Sm", 0.574, 0.3566, 0.9291], ["Zr", 0.8969, 0.0459, 0.6496], ["N", 0.7558, 0.2182, 0.1878], ["Sm", 0.4746, 0.795, 0.4142], ["N", 0.0267, 0.0228, 0.9837], ["O", 0.3755, 0.8468, 0.2678], ["Sm", 0.3073, 0.6876, 0.1865], ["Sm", 0.9508, 0.5268, 0.3071], ["Sm", 0.9083, 0.3189, 0.5042], ["Sm", 0.4051, 0.1475, 0.4424], ["O", 0.0766, 0.9733, 0.6302], ["O", 0.5384, 0.681, 0.8024], ["O", 0.3705, 0.7541, 0.5694], ["O", 0.191, 0.82, 0.1172], ["O", 0.431, 0.6126, 0.3053], ["O", 0.3249, 0.3355, 0.347], ["N", 0.8956, 0.8059, 0.1134], ["N", 0.1721, 0.5771, 0.9639], ["O", 0.5529, 0.9786, 0.9274], ["O", 0.1115, 0.8176, 0.4266], ["Sm", 0.046, 0.7804, 0.2386], ["Sm", 0.916, 0.0591, 0.1584], ["O", 0.2682, 0.966, 0.7929], ["O", 0.4622, 0.4601, 0.7961], ["Sm", 0.6988, 0.088, 0.8519], ["O", 0.0048, 0.1866, 0.4195], ["N", 0.9355, 0.4932, 0.1236], ["O", 0.2842, 0.1781, 0.5965], ["O", 0.2725, 0.6691, 0.7683], ["Zr", 0.0772, 0.6221, 0.8197], ["Zr", 0.6795, 0.3011, 0.321], ["O", 0.8116, 0.6699, 0.5933], ["O", 0.5179, 0.9768, 0.4648], ["O", 0.1356, 0.5888, 0.2267], ["O", 0.7631, 0.2737, 0.8898], ["O", 0.0565, 0.4278, 0.4366], ["O", 0.6943, 0.4788, 0.0242], ["O", 0.7737, 0.0165, 0.0195], ["N", 0.7639, 0.7562, 0.8879], ["O", 0.5503, 0.4096, 0.266], ["O", 0.3322, 0.489, 0.5882], ["Sm", 0.0823, 0.0163, 0.4312], ["Sm", 0.22, 0.8256, 0.6578], ["O", 0.0106, 0.2222, 0.1587], ["N", 0.7863, 0.447, 0.3834], ["O", 0.9784, 0.2094, 0.6767], ["N", 0.8831, 0.7022, 0.3504], ["Sm", 0.4033, 0.0956, 0.8982], ["O", 0.0359, 0.79, 0.8676], ["Sm", 0.626, 0.0866, 0.1395], ["Sm", 0.6563, 0.2778, 0.6346], ["Sm", 0.9301, 0.3665, 0.7898], ["Sm", 0.5591, 0.5636, 0.1553], ["N", 0.5723, 0.5832, 0.5553], ["O", 0.6457, 0.7273, 0.3597], ["O", 0.7987, 0.4057, 0.6561], ["O", 0.2818, 0.0576, 0.0401], ["Sm", 0.361, 0.5719, 0.9179], ["O", 0.0805, 0.6911, 0.6405], ["O", 0.5084, 0.2053, 0.0329], ["Sm", 0.6976, 0.0299, 0.451], ["Sm", 0.828, 0.6246, 0.0236], ["O", 0.0841, 0.4641, 0.7178]]}, "structure_after_r2scan": {"lattice_angstrom": [[11.714, 0.077, -0.087], [0.077, 11.696, -0.22], [-0.087, -0.22, 11.967]], "sites_fractional": [["O", 0.544, 0.1717, 0.2908], ["O", 0.6762, 0.7162, 0.1149], ["O", 0.7306, 0.9658, 0.2623], ["N", 0.236, 0.1114, 0.3448], ["Sm", 0.7384, 0.6182, 0.7392], ["Zr", 0.1062, 0.4707, 0.0759], ["O", 0.2622, 0.2237, 0.847], ["Sm", 0.2566, 0.9782, 0.2085], ["Sm", 0.141, 0.2768, 0.3099], ["O", 0.4428, 0.6876, 0.0481], ["O", 0.5296, 0.214, 0.7881], ["Sm", 0.9496, 0.7866, 0.521], ["O", 0.2145, 0.3364, 0.1271], ["O", 0.7262, 0.1039, 0.6558], ["O", 0.4443, 0.451, 0.0524], ["Sm", 0.1594, 0.1228, 0.7196], ["Zr", 0.7212, 0.6064, 0.452], ["O", 0.9118, 0.5597, 0.8439], ["Sm", 0.4472, 0.4543, 0.4318], ["Zr", 0.8879, 0.8874, 0.9418], ["N", 0.8641, 0.9605, 0.506], ["O", 0.7388, 0.2266, 0.4642], ["Sm", 0.4069, 0.3065, 0.1716], ["N", 0.4942, 0.2974, 0.542], ["Sm", 0.1699, 0.8926, 0.9499], ["Sm", 0.133, 0.1885, 0.0109], ["Sm", 0.5874, 0.7919, 0.9511], ["O", 0.8545, 0.9775, 0.7961], ["Sm", 0.8516, 0.3279, 0.0625], ["O", 0.059, 0.967, 0.2584], ["O", 0.0239, 0.3401, 0.9564], ["Zr", 0.7689, 0.7977, 0.2393], ["Zr", 0.4474, 0.6203, 0.6644], ["Sm", 0.1544, 0.5335, 0.566], ["Sm", 0.3741, 0.3161, 0.6902], ["Sm", 0.5738, 0.3583, 0.9307], ["Zr", 0.8935, 0.0439, 0.6515], ["N", 0.7564, 0.2195, 0.1892], ["Sm", 0.4723, 0.7882, 0.4174], ["N", 0.0298, 0.0146, 0.9923], ["O", 0.3675, 0.842, 0.2749], ["Sm", 0.3074, 0.6796, 0.1846], ["Sm", 0.95, 0.5241, 0.3054], ["Sm", 0.9078, 0.321, 0.5062], ["Sm", 0.4048, 0.1469, 0.4404], ["O", 0.0685, 0.9695, 0.6331], ["O", 0.5375, 0.6799, 0.8002], ["O", 0.3728, 0.7479, 0.5751], ["O", 0.1898, 0.8149, 0.1168], ["O", 0.4298, 0.6099, 0.31], ["O", 0.3274, 0.3348, 0.3457], ["N", 0.8928, 0.8122, 0.116], ["N", 0.1685, 0.5739, 0.9608], ["O", 0.5575, 0.9803, 0.9326], ["O", 0.1155, 0.8169, 0.4328], ["Sm", 0.0472, 0.7777, 0.2393], ["Sm", 0.917, 0.0568, 0.1649], ["O", 0.2641, 0.9668, 0.7947], ["O", 0.4671, 0.4595, 0.7955], ["Sm", 0.6993, 0.0879, 0.85], ["O", 0.9969, 0.189, 0.4062], ["N", 0.9385, 0.4942, 0.1206], ["O", 0.2758, 0.1675, 0.595], ["O", 0.2662, 0.6713, 0.7706], ["Zr", 0.0789, 0.6218, 0.8189], ["Zr", 0.6808, 0.3005, 0.3189], ["O", 0.8113, 0.6698, 0.583], ["O", 0.5164, 0.9756, 0.463], ["O", 0.1381, 0.5816, 0.2204], ["O", 0.7629, 0.2738, 0.886], ["O", 0.0556, 0.4279, 0.4386], ["O", 0.6979, 0.4784, 0.0299], ["O", 0.7798, 0.0201, 0.0168], ["N", 0.7666, 0.76, 0.8864], ["O", 0.5524, 0.4069, 0.2671], ["O", 0.3374, 0.4912, 0.593], ["Sm", 0.0894, 0.025, 0.4366], ["Sm", 0.2174, 0.8248, 0.6571], ["O", 0.0124, 0.2217, 0.1568], ["N", 0.7821, 0.4502, 0.3821], ["O", 0.9729, 0.2065, 0.6687], ["N", 0.882, 0.7038, 0.3459], ["Sm", 0.4025, 0.093, 0.8957], ["O", 0.0288, 0.7829, 0.8748], ["Sm", 0.6265, 0.0837, 0.1348], ["Sm", 0.6535, 0.2828, 0.6413], ["Sm", 0.9324, 0.3676, 0.7911], ["Sm", 0.5664, 0.5672, 0.1622], ["N", 0.5769, 0.5891, 0.5562], ["O", 0.6438, 0.718, 0.3465], ["O", 0.7926, 0.4183, 0.6659], ["O", 0.289, 0.058, 0.0417], ["Sm", 0.3614, 0.5746, 0.9154], ["O", 0.075, 0.6915, 0.6467], ["O", 0.5122, 0.2076, 0.0316], ["Sm", 0.6946, 0.0366, 0.4455], ["Sm", 0.833, 0.6271, 0.0184], ["O", 0.0875, 0.4622, 0.7148]]}, "run_times": ["r²SCAN and HSE06 on the channel's crystal in our DFT code (8 atoms): 8 s on 16 vCPUs (Intel Xeon).", "melt, quench and vibrations of the glass with PET-MAD, 6 runs (98 atoms): 1,745 to 1,805 s each on 4 vCPUs (AMD EPYC).", "r²SCAN relaxation of the glass in our DFT code, 6 runs (98 atoms): 233 to 670 s each on 16 vCPUs (Intel Xeon).", "levels of the glass in our DFT code, once with HSE06 and twice with dielectric-dependent PBE0, 6 runs (98 atoms): 422 to 755 s each on 16 vCPUs (Intel Xeon).", "melt and quench of the insulator on the channel with PET-MAD, 10 runs (265 atoms): 437 to 1,484 s each on 16 vCPUs (AMD EPYC, Intel Xeon).", "r²SCAN relaxation of the stack in our DFT code, 10 runs (361 atoms): 215 to 833 s each on 16 vCPUs (Intel Xeon)."]}